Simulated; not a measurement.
{"formula": "Sc3Zr2TaN6", "space_group": "C2/m", "property": "optical response and colour of a metal", "method": {"name": "r²SCAN", "program": "dft", "known_error": "In our tests on 21 metals, its reflectance near 633 nm missed the measured one by 4 percentage points in the median, but by 19 to 28 in copper, TiN and AuAl₂, and in an earlier test by 38 in VN."}, "notes": ["The spectrum is that of independent particles, without local fields or spin–orbit coupling. The free electrons' damping isn't calculated, but taken as 0.1 eV. The transitions between bands are smeared by 0.1 eV, and their lifetimes, which would smooth peaks and dips, are left out.", "A reflectance is a flat surface's at normal incidence, and the colour is that of its mirror reflection in daylight. They and ε are means over polarisations. The film is free-standing and has that mean ε, and the sunlight is AM1.5G. The sphere is far smaller than the wavelength, and a value for a range is a mean over photon energy. The dip is the lowest clear local minimum from 390 to 750 nm, and its place is only rough.", "The lowest plasmon is taken as the first energy at which ε₁ rises through zero with an ε₂ under 2, or under 5 if that zero is sharp. The strongest peak of energy loss can lie far higher."], "values": {"unscreened_plasma_energy_of_free_electrons_eV": 6.02, "least_unscreened_plasma_energy_over_polarisations_eV": 5.35, "polarisation_of_plasmon_and_onset": "in the direction in which the crystal conducts best", "lowest_plasmon_eV": 2.62, "interband_onset_eV": null, "width_of_clear_window_above_plasmon_eV": 0.04, "reflectance_percent": {"450 nm": 12, "550 nm": 77, "633 nm": 85, "650 nm": 86}, "permittivity_at_633_nm": {"ε1": -8.2, "ε2": 2.4}, "dip_in_reflectance": {"wavelength_nm": 410, "reflectance_percent": 10}, "interband_ε2": {"0.5 eV": 29, "0.75 eV": 8.6, "1 eV": 21, "1.25 eV": 10, "1.5 eV": 4.9, "2 eV": 1.8, "3 eV": 1.8, "5 eV": 5.1}, "plasmonic_quality_−ε1/ε2_at_633_nm": 3.5, "colour_CIELAB": {"L*": 89, "a*": -11, "b*": 68, "C*": 69}, "sunlight_absorbed_by_an_opaque_piece_percent": 27, "daylight_through_a_10_nm_film_percent": 78, "width_of_hyperbolic_range_eV": 0.0, "absorption_of_a_small_sphere_in_water_um2_per_um3": {"400 to 700 nm": 49, "700 to 1350 nm": 2.7}, "mean_interband_ε2_from_800_to_2500_nm": 13}, "structure": {"cell": {"a": 5.5, "b": 9.522, "c": 5.534, "beta": 109.4}, "sites": [["Sc", "2a", 0, 0, 0], ["Sc", "4g", 0, 0.3331, 0], ["Zr", "4h", 0, 0.167, 0.5], ["Ta", "2d", 0, 0.5, 0.5], ["N", "4i", 0.2567, 0, 0.749], ["N", "8j", 0.246, 0.3368, 0.7478]], "relaxed_in": "r²SCAN", "starting_structure": "a calculated one from the Alexandria database"}, "ground_state": {"method": "r²SCAN", "program": "dft", "energy_above_hull_meV_per_atom": 62, "magnetic_order": "none"}, "notes_on_the_results": {"notes": ["The free electrons' plasma energy is 6.02 eV (6.3 along b, 6.3 nearly perpendicular to the bc plane and 5.3 at 3° from c). The plasmon is given for light polarised in the direction in which the crystal conducts best. With the transitions between bands, the lowest plasmon lies at 2.62 eV, where that polarisation's ε₁ rises through zero and ε₂, with the free electrons' part, is 1.0.", "Up to 8 eV, the mean ε₂ of the transitions between bands has a local peak of 22 at 1.0 eV. For light polarised in the direction in which the crystal conducts best, the ε₂ of the transitions between bands is already over 1 at 0.3 eV, the lowest energy that is looked at, so no onset is given. But it falls under 1 higher up. Counting only energies below 5 eV, it stays there longest from 1.93 eV, and that stretch ends at 2.66 eV. It stays under 1 from the plasmon up to 2.66 eV, which is a clear window of 0.04 eV, less than the transitions are smeared by.", "At 633 nm, by axis, ε is −8.2 + 2.7i at 27° from c, −8.2 + 1.5i along b and −8.1 + 2.9i at 47° from a. Depending on the polarisation, the reflectance runs from 76 to 90%, a contrast of 14 points.", "Between 0.5 and 5 eV, a small sphere of it in water absorbs with its most prominent peak at 2.30 eV, where its cross-section for each volume is 214 μm² per μm³ and ε is −3.5 + 0.89i. The sphere's plasmon needs ε₁ near −3.5 and a small ε₂.", "From 0.91 eV to 0.97 eV, ε₁ is negative for one polarisation and positive for another. But to count as hyperbolic it has to be larger in size than ε₂ in both, and no such range is 0.05 eV wide. Within that stretch it comes nearest at 0.92 eV, where ε is −55 + 13i along b and 1.9 + 28i perpendicular to the ab plane."]}, "run_times": {"this_property": ["r²SCAN single point with independent-particle optics (12 atoms, 8×8×8 k-mesh, 128 bands, k·p interpolation between the k-points): 45 s on 16 vCPUs (AMD EPYC)."]}}